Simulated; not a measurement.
{"formula": "Ca2CoReO6", "space_group": "P2_1/c", "property": "magnetic ground state among collinear orders", "method": {"name": "r²SCAN", "program": "dft", "known_error": "On insulators without a U in our tests, it told rightly whether a magnet has a net moment or is an antiferromagnet in 124 of 135, missed measured ordered moments by 0.4 μB on average, and gave an order to 9 of 22 that really have none. Its competing phases and elements may have used one too. Put on one zero, their energies agreed within 0.13 meV per atom in nine of ten, but about one magnetic run in fifty ended in another state."}, "notes": ["The moments are spins alone, and a site's is that within a sphere whose radius is about 0.4 of its atom's shortest bond. That holds only a third to three quarters of a 4d or 5d ion's spin.", "A label such as O3 counts that element's sites, in the structure's order.", "The values with spin–orbit coupling rest on a further run, with no atom moved and the spins started along c. All the others leave it out.", "The magnetic orders were compared without spin–orbit coupling, which is strong on Re, and can change which is lowest."], "caution": "Some of these results are doubtful; see the notes after them.", "values": {"magnetic_order": "antiferromagnetic", "kind_of_order_is_decided_in_this_method": true, "net_moment_μB_per_formula_unit": 0.0, "site_moments_μB": {"Co": [2.52, -2.52], "Re": [0.4, -0.4], "O3": [0.03, -0.03]}, "with_spin_orbit": {"sizes_of_spin_moments_μB": {"Co": 2.52, "Re": 0.37}}, "without_it_on_the_same_k_points": {"sizes_of_spin_moments_μB": {"Co": 2.52, "Re": 0.4}}, "list_of_orders": [{"order": "the ground state's order (spins opposed in none of the Co–Co pairs at 5.35 Å, half at 5.42 Å and none at 5.55 Å)", "energy_meV_per_magnetic_atom": -3.6}, {"order": "parallel spins on Co with Re opposed", "energy_meV_per_magnetic_atom": 0}, {"order": "spins opposed in none of the Co–Co pairs at 5.35 Å, all at 5.42 Å and none at 5.55 Å", "energy_meV_per_magnetic_atom": 5.9}, {"order": "spins opposed in all of the Co–Co pairs at 5.35 Å, half at 5.42 Å and all at 5.55 Å", "energy_meV_per_magnetic_atom": 39}]}, "structure": {"cell": {"a": 5.348, "b": 5.551, "c": 9.308, "beta": 124.47}, "sites": [["Ca", "4e", 0.2307, 0.0553, 0.7481], ["Co", "2a", 0, 0, 0], ["Re", "2d", 0.5, 0, 0.5], ["O", "4e", 0.1646, 0.1978, 0.4551], ["O", "4e", 0.2564, 0.7127, 0.4496], ["O", "4e", 0.3536, 0.0283, 0.2632]], "relaxed_in": "r²SCAN", "starting_structure": "a calculated one from the Open Quantum Materials Database"}, "ground_state": {"method": "r²SCAN", "program": "dft", "energy_above_hull_meV_per_atom": 0}, "notes_on_the_results": {"notes": ["By their coarse meshes of k-points, the list's energies can be several meV off.", "In r²SCAN+U the crystal comes out ferrimagnetic instead.", "Spins are parallel out to 5.35 Å, and opposed in half of the Co–Co pairs at 5.42 Å and in half at 5.46 Å. The spins form (001) layers 3.8 Å apart, two up and two down. The pairs that O bridges at over 140° are Co–O–Re at 3.84 Å (150°), half opposed; and Co–O–Re at 3.85 Å (149 to 151°), all opposed.", "This is the lowest state found from 22 collinear starts. The list's distances and energies, per Co, are from rougher runs with fewer k-points, on the structure relaxed from parallel spins. With the two compared states relaxed and with the full k-points, this state lies 4.0 meV per Co below the state whose large Co spins are parallel. The list leaves out further states, from +50 up.", "The ground state's band edges weren't searched for again with spin–orbit coupling, so its gap with that may be too wide.", "Without a U, the gap in r²SCAN of a compound with moments on an open d shell can be several times too narrow."]}}